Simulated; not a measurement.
{"formula": "Cu2NiGeS4", "space_group": "C2", "property": "orbital make-up of the electronic states", "method": {"name": "r²SCAN, with Löwdin's projections of the states", "program": "our DFT code", "known_error": "In our tests on 61 crystals, our DFT code and VASP agreed within 0.05 eV on a centre and 1 point on a share nine times in ten, but another choice of orbitals often changes a share by 10 to 60% of itself, and typically moves a centre by 0.1 eV, or by 0.3 for an early metal's d and 0.7 for a metal's p."}, "notes": ["Our DFT code projects the states on free atoms' orbitals, made orthogonal by Löwdin's method, and our own script averages over energy, so counts and shares are approximate.", "A shell's centre is the mean energy of the middle 80% of its filled states, over all its element's atoms, and its marks are the means around their 10% and 90% points. Its count includes its share of the bonds, so a formally empty shell has one too.", "Energies are from the valence-band top, and states are counted down to −12 eV, or −17 for Ge 4s, Ge 4p and S 3p. A shell may have gaps between its marks, so its centre is a mean and needn't be a level. Weight in a distant band can pull a mark far out, and the centre too.", "The shares of the highest filled and the lowest empty state are means over any states that are degenerate with them. Those within 0.3 eV can differ, since a flatter band nearby can outweigh that state.", "The rest of the states lies in shells that aren't named, such as most elements' outer s, or in no orbital, as between the atoms. Most metals' empty p shells aren't projected on, so their neighbours' counts and shares take in part of that weight.", "The remaining notes are on the crystal's structure and ground state.", "r²SCAN can choose the wrong magnetic order, or give one to a crystal that really has none."], "caution": "The crystal's structure or ground state is in some doubt; see the notes after the results.", "structure": {"cell": {"a": 11.593, "b": 5.265, "c": 10.536, "beta": 116.92}, "sites": [["Cu", "4c", 0.2487, 0, 0.1266], ["Cu", "4c", 0.2489, 0.501, 0.3763], ["Ni", "4c", 0.016, 0.001, 0.7584], ["Ge", "2a", 0, 0.5166, 0], ["Ge", "2b", 0, 0.4857, 0.5], ["S", "4c", 0.1217, 0.2399, 0.432], ["S", "4c", 0.1223, 0.7582, 0.1914], ["S", "4c", 0.125, 0.7411, 0.6817], ["S", "4c", 0.1264, 0.2641, 0.9435]], "relaxed_in": "r²SCAN", "starting_structure": "a calculated one from the Alexandria database"}, "values": {"filled_shells": {"Cu 3d": {"electrons_per_atom": 9.7, "centre_eV": -2.2, "lower_mark_eV": -4.3, "upper_mark_eV": -0.9}, "Ni 3d": {"electrons_per_atom": 8.5, "centre_eV": -2.69, "lower_mark_eV": -4.9, "upper_mark_eV": -1.1}, "Ge 4s": {"electrons_per_atom": 1.3, "centre_eV": -10.8, "lower_mark_eV": -15.4, "upper_mark_eV": -5.5}, "Ge 4p": {"electrons_per_atom": 2.2, "centre_eV": null, "lower_mark_eV": null, "upper_mark_eV": -2.3}, "S 3p": {"electrons_per_atom": 4.8, "centre_eV": -4.31, "lower_mark_eV": -6.6, "upper_mark_eV": -1.0}}, "shares_within_0.3_eV_of_the_valence_band_top_percent": {"S 3p": 44, "Cu 3d": 34, "Ni 3d": 17, "Ge 4p": 1, "the rest": 4}, "shares_within_0.3_eV_of_the_conduction_band_bottom_percent": {"Ni 3d": 56, "S 3p": 25, "Cu 3d": 9, "Ge 4p": 2, "Ge 4s": 1, "the rest": 6}, "shares_of_the_highest_filled_state_percent": {"S 3p": 48, "Cu 3d": 31, "Ni 3d": 16, "Ge 4p": 1, "the rest": 4}, "shares_of_the_lowest_empty_state_percent": {"Ni 3d": 60, "S 3p": 18, "Cu 3d": 8, "Ge 4p": 4, "Ge 4s": 1, "the rest": 8}}, "ground_state": {"method": "r²SCAN", "program": "our DFT code", "energy_above_hull_meV_per_atom": 10, "magnetic_order": "antiferromagnetic"}, "notes_on_the_results": {"notes": ["Part of Ge 4p lies far down, among the s bands, which pull its lower mark down to −14.2 eV, and can pull its centre too, which comes out at −7.24 eV, so neither is given as a value.", "The remaining notes are on the crystal's structure and ground state.", "The crystal's relaxation began in space group I-42m with 8 atoms in the primitive cell, and didn't keep that symmetry.", "Calculated moments can open a gap as narrow as this crystal's in one that is really a metal, as r²SCAN's do in TaSe₂, though a real gap may also be wider."]}, "run_times": {"this_property": ["Our DFT code, r²SCAN single point with density of states (32 atoms, 108 k-points, 605-point k-mesh for the density of states, spin-polarised): 7.0 min on 16 vCPUs (AMD EPYC)."]}}